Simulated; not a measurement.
{"conductor": "Mo (bcc)", "boundary": "Σ11 (332)[1-10] symmetric tilt boundary", "disorientation_deg": 50.5, "guest": "Ru", "series": ["The resistance that guests add to the Σ11 (332)[1-10] symmetric tilt boundary of Mo (bcc)", "The resistance that Ru adds to conductors' grain boundaries"], "method": "Landauer transmission at zero bias between two semi-infinite perfect crystals, from plane-wave PAW DFT in our DFT code, in r²SCAN, PBEsol and LAK (the meta-GGA of Lebeda, Aschebrock and Kümmel), all on one structure. The junction's potential comes from a slab of 72 atoms, with about 15 Å or more of each crystal, k-points that span 38 Å or more, a Gaussian smearing of 0.1 eV and no search for lower electronic states. Each crystal's potential comes from a bulk run of its own. The plane waves fade out smoothly around 450 eV in r²SCAN, 360 eV in PBEsol and 570 eV in LAK. The conductance per area, G, is averaged over the electrons' energies at 300 K, with the atoms at rest, and is summed over 1,274 inequivalent k-points in r²SCAN, which the program refined. With G₁ and G₂ the perfect crystals' ballistic conductances, the specific resistance is 1/G − (1/G₁ + 1/G₂)/2, a formula that takes the arriving electrons' directions to be randomised. 1 fΩ m² is 10⁻¹⁵ Ω m². Those sizes and methods are of the cell with 4.3 guests per nm². The clean boundary has the same cutoffs, in its own repeat.", "structure_found_by": "The clean boundary is flat, ordered and at 0 K. 5,443 trials on interatomic potentials, ranked by the learned potential PET-MAD, proposed its forms. r²SCAN relaxed the best in a periodic bicrystal, whose boundaries are about 13 Å apart, and this is the lowest that ended soundly, or the simplest that ties with it. It was then set between two perfect crystals at r²SCAN's lattice, which were held at the offset of that bicrystal's grains, and r²SCAN relaxed the 19 Å between them again, in a slab with about 7 Å or more of each. At 1.07 guests per nm², a learned potential proposed the guest's sites, r²SCAN relaxed 6 of them, and the lowest sound one was taken. Each denser cell starts from that site in a smaller repeat, with no new search, so it needn't be the lowest form at its coverage, and whether it would form wasn't calculated. Every cell was relaxed as a bicrystal with guests at one of its two boundaries, whose grains could part and slide, and then between perfect crystals as the clean one was. The guests are an ordered array, and not a random one. The dilute guest had no moment over 0.1 μB, so no cell has spin.", "tests": "On 15 ordered grain boundaries in 11 conductors, 25 Å of each crystal in the slab changed the resistance by at most 0.5%. Relaxing a region about 10 Å thicker around each of those boundaries changed its resistance by at most 2%. As a second code, SIESTA with TBtrans repeated 200 of our smaller ordered boundaries in PBEsol, on the same structures and by the same formula. Of those, 95 had a guest, and 183 were drawn at random. It gave no result on 2 more. Our DFT code's whole resistance differed from SIESTA's by a median 1.3%, and by at most 20%. In seven null tests, in which the guest was the host's own atom in a shaken supercell, the resistance came within 1.5% of the clean boundary's, and our margin for a real change is twice that. Without the refined run, what the guests add in the main method moved by a median 0.2% of the clean boundary's resistance, and by at most 3%, in 51 cells of 19 cases. A null test at copper's coherent twin was then 3.6% off, so without that run the margin is 7% at a boundary that reflects under a tenth.", "lab_check": "We found no usable measurement of what a known amount of an impurity adds to a boundary's resistance. On elemental metals' clean boundaries this method missed its lab check, as in earlier studies, since real polycrystals resisted up to several times as much.", "the_dilute_site": {"about": "In r²SCAN, PBEsol and RPBE, on r²SCAN's structures, scaled to each method's lattice, at a fixed length and at 0 K. A negative energy favours the boundary over the guest's lowest site in the bulk. In 20 tests, twice the area moved such an energy by about 0.04 eV on average (3 to 6% of the mean size), and by 0.2 eV at most. The lab check above isn't of these energies.", "sort": "in place of Mo", "distance_from_the_boundary's_plane_A": 0.67, "segregation_energy_eV": {"r²SCAN": -1.33, "PBEsol": -1.25, "RPBE": -1.2}}, "by_coverage": [{"guests_per_nm2": 1.07, "guests'_spacing_along_their_rows_and_between_those_A": [10.3, 9.0], "doubts": ["Some of these results are doubtful; see the notes after them."], "results": {"r²SCAN": {"specific_resistance_fOhm_m2": 0.876, "conductance_per_fOhm_m2": 0.5859, "perfect_crystal's_ballistic_conductance_per_fOhm_m2": 1.2, "percent_of_channels_reflected": 51.3, "program's_estimate_of_the_k_sum's_error_in_the_conductance_percent": 0.9}, "PBEsol": {"specific_resistance_fOhm_m2": 0.846, "conductance_per_fOhm_m2": 0.6069, "perfect_crystal's_ballistic_conductance_per_fOhm_m2": 1.25, "percent_of_channels_reflected": 51.3, "program's_estimate_of_the_k_sum's_error_in_the_conductance_percent": 0.9}, "LAK": {"specific_resistance_fOhm_m2": 0.919, "conductance_per_fOhm_m2": 0.5607, "perfect_crystal's_ballistic_conductance_per_fOhm_m2": 1.16, "percent_of_channels_reflected": 51.5, "program's_estimate_of_the_k_sum's_error_in_the_conductance_percent": 0.8}}, "clean_boundary's_specific_resistance_fOhm_m2": {"r²SCAN": 0.914, "PBEsol": 0.886, "LAK": 0.957}, "added_resistance_fOhm_m2": {"r²SCAN": -0.039, "PBEsol": -0.04, "LAK": -0.038}, "added_as_percent_of_the_clean": {"r²SCAN": -4, "PBEsol": -4, "LAK": -4}, "agreement": "All 3 methods with a value have it lower the resistance, by 4%.", "in_r²SCAN": {"guest's_neighbours_within_1.25_times_its_shortest_bonds_A": {"Mo": [2.52, 2.54, 2.65, 2.65, 2.65, 2.8, 2.94, 2.94, 2.96, 2.96, 3.01, 3.1]}, "widening_over_the_clean_boundary_A": -0.02, "grains'_slide_from_the_start_A": 0.09, "largest_change_in_a_distance_under_3.5_A_from_the_start_A": 0.05, "guest's_Bader_charge_e": -0.94}, "notes_on_the_results": {"doubts": ["In r²SCAN and PBEsol and LAK this cell or the clean one lacks the second, refined self-consistent run, so their difference is less sure.", "In the transmission's longer slab r²SCAN leaves a force of 0.13 eV/Å on a relaxed atom."]}}, {"guests_per_nm2": 4.3, "guests'_spacing_along_their_rows_and_between_those_A": [4.5, 5.2], "doubts": ["Some of these results are doubtful; see the notes after them."], "results": {"r²SCAN": {"specific_resistance_fOhm_m2": 0.849, "conductance_per_fOhm_m2": 0.5952, "perfect_crystal's_ballistic_conductance_per_fOhm_m2": 1.2, "percent_of_channels_reflected": 50.5, "program's_estimate_of_the_k_sum's_error_in_the_conductance_percent": 0.8}, "PBEsol": {"specific_resistance_fOhm_m2": 0.797, "conductance_per_fOhm_m2": 0.6249, "perfect_crystal's_ballistic_conductance_per_fOhm_m2": 1.25, "percent_of_channels_reflected": 49.8, "program's_estimate_of_the_k_sum's_error_in_the_conductance_percent": 0.7}, "LAK": {"specific_resistance_fOhm_m2": 0.921, "conductance_per_fOhm_m2": 0.5598, "perfect_crystal's_ballistic_conductance_per_fOhm_m2": 1.16, "percent_of_channels_reflected": 51.5, "program's_estimate_of_the_k_sum's_error_in_the_conductance_percent": 0.8}}, "clean_boundary's_specific_resistance_fOhm_m2": {"r²SCAN": 0.914, "PBEsol": 0.886, "LAK": 0.957}, "added_resistance_fOhm_m2": {"r²SCAN": -0.065, "PBEsol": -0.089, "LAK": -0.036}, "added_as_percent_of_the_clean": {"r²SCAN": -7, "PBEsol": -10, "LAK": -4}, "agreement": "All 3 methods with a value have it lower the resistance, by 4% to 10%.", "in_r²SCAN": {"guest's_neighbours_within_1.25_times_its_shortest_bonds_A": {"Mo": [2.51, 2.51, 2.61, 2.61, 2.74, 2.75, 2.96, 2.96, 2.96, 2.96, 3.04, 3.05]}, "widening_over_the_clean_boundary_A": -0.08, "grains'_slide_from_the_start_A": 0.23, "largest_change_in_a_distance_under_3.5_A_from_the_start_A": 0.18, "guest's_Bader_charge_e": -0.94}, "notes_on_the_results": {"doubts": ["The methods differ by more than twofold on what the guest adds, so its size is unsettled.", "In r²SCAN and PBEsol and LAK this cell or the clean one lacks the second, refined self-consistent run, so their difference is less sure.", "In the transmission's longer slab r²SCAN leaves a force of 0.12 eV/Å on a relaxed atom."]}}], "the_boundary": {"about": "In r²SCAN, for the clean boundary in the periodic bicrystal. A bond joins atoms within 3.8 Å. An atom is disturbed if its neighbours lie, as a root mean square, over a tenth of the shortest bond from their places in either grain.", "lattice_constants_A": [3.151, 3.151, 3.151], "energy_J_m2": 1.934, "excess_volume_A3_per_A2": 0.22, "repeat's_area_A2": 23.3, "the_boundary's_plane_is": "a glide plane", "disturbed_atoms_per_nm2": 25.8, "net_bonds_missing_per_nm2": 0.0, "shortest_distances_A": {"bicrystal": {"Mo–Mo": 2.53}, "bulk": {"Mo–Mo": 2.73}}}, "structure_at_4.3_guests_per_nm2": {"guest's_place_among_the_atoms_between_counted_from_0": 12, "repeat_in_the_plane_A": [[4.4559, 0.0, 0.0], [0.0, 5.225, 0.0]], "lower_crystal": {"fills_the_heights_below_A": 3.466, "vectors_A": [[-4.4559, 0.0, 0.0], [0.0, -5.225, 0.0], [2.2279, -1.425, 0.6717]], "atoms_A": [["Mo", 2.224, 3.883, 6.488]]}, "atoms_between_A": [["Mo", 2.224, 4.352, 3.804], ["Mo", -0.004, 2.938, 4.486], ["Mo", 2.224, 1.505, 5.144], ["Mo", -0.004, 0.086, 5.808], ["Mo", 2.224, 3.885, 6.497], ["Mo", -0.003, 2.466, 7.141], ["Mo", 2.225, 1.02, 7.845], ["Mo", -0.003, 4.843, 8.492], ["Mo", 2.225, 3.393, 9.195], ["Mo", -0.003, 1.972, 9.798], ["Mo", 2.225, 0.55, 10.601], ["Mo", -0.003, 4.319, 11.028], ["Ru", -0.002, 1.543, 12.271], ["Mo", 2.226, 2.91, 12.284], ["Mo", 0.0, 4.323, 13.518], ["Mo", 2.228, 0.557, 13.946], ["Mo", 0.0, 1.973, 14.747], ["Mo", 2.228, 3.393, 15.348], ["Mo", 0.0, 4.844, 16.05], ["Mo", 2.229, 1.022, 16.701], ["Mo", 0.001, 2.466, 17.4], ["Mo", 2.229, 3.883, 18.049], ["Mo", 0.001, 0.086, 18.738], ["Mo", 2.229, 1.509, 19.399], ["Mo", 0.001, 2.935, 20.07], ["Mo", 2.229, 4.357, 20.746], ["Mo", 0.001, 0.556, 21.406], ["Mo", 2.229, 1.975, 22.081]], "upper_crystal": {"fills_the_heights_above_A": 22.424, "vectors_A": [[4.4559, 0.0, 0.0], [0.0, 5.225, 0.0], [-2.2279, 1.425, 0.6717]], "atoms_A": [["Mo", 2.229, 1.503, 19.401]]}}, "run_times": ["r²SCAN relaxation between two leads, in our DFT code, 2 runs (48 atoms): 47 to 131 s each on 16 vCPUs (AMD EPYC, AMD EPYC 9755).", "r²SCAN relaxation of a bicrystal and its third vector, in our DFT code (152 atoms): 27 s on one H100.", "r²SCAN relaxation of a bicrystal and its third vector, in our DFT code (152 atoms): 144 s on 32 vCPUs (AMD EPYC 9755).", "r²SCAN relaxation between two leads, in our DFT code (192 atoms): 543 s on 32 vCPUs (AMD EPYC).", "r²SCAN transmission in our DFT code (288 atoms): 613 s on one H100.", "PBEsol transmission in our DFT code (288 atoms): 525 s on one H100.", "LAK transmission in our DFT code (288 atoms): 747 s on one H100.", "r²SCAN transmission in our DFT code, 2 runs (72 atoms): 1,141 to 2,535 s each on 16 vCPUs (AMD EPYC 9755, Intel Xeon 6975P-C).", "PBEsol transmission in our DFT code, 2 runs (72 atoms): 704 to 1,836 s each on 16 vCPUs (AMD EPYC, Intel Xeon 6975P-C).", "LAK transmission in our DFT code, 2 runs (72 atoms): 717 to 2,598 s each on 16 vCPUs (AMD EPYC, Intel Xeon).", "r²SCAN relaxation of a bicrystal and its third vector, in our DFT code, 2 runs (38 atoms): 36 to 165 s each on 16 vCPUs (AMD EPYC, Intel Xeon)."]}